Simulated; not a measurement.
{"formula": "Na2NpSnO6", "space_group": "P2_1/c", "property": "relaxed structure and formation energy", "method": {"name": "r²SCAN+U (U = 1 eV on Np)", "program": "dft", "known_error": "On 18 oxides and halides of Np and Pu in our tests, each left out of the fit of its elements' energies, it missed measured formation enthalpies by 0.04 eV per atom on average, but, partly against estimated enthalpies, it put some halides 0.05 to 0.27 too low."}, "notes": ["A learned potential took the relaxation's first steps, and DFT finished it. No distortion of lower symmetry was looked for, except any that an order of spins or orbitals brings, so the crystal may be unstable against one.", "The values with spin–orbit coupling rest on a further run, with no atom moved and the spins started along c. All the others leave it out.", "The hull is built from a list of measured and predicted phases of these elements, in the same method. Most of those were relaxed by a learned potential and then loosely by DFT, which in a few left the potential's cell as it was.", "The energies of the metals with a U, and of O₂, F₂ and Cl₂, each have a shift that is fitted to measured formation enthalpies.", "A label such as O1 counts that element's sites, in the structure's order.", "The formation energy is relative to bcc Na, Np's fitted energy, grey Sn and O₂'s fitted energy.", "Our list of phases has no other structure of this formula, so none was compared.", "The moments on neptunium are the spins alone, without the orbital moment, which opposes the spin and is usually as large or larger. The real moments on neptunium, and their order, may be quite different, or they may vanish.", "Neptunium has no stable isotope, so this crystal is radioactive.", "The formation energy isn't corrected for spin–orbit coupling.", "In our tests on NpO₂ and PuO₂, the gap in r²SCAN+U was 0.9 to 1.4 eV too narrow (against the measured gaps in McCleskey et al., J. Appl. Phys. 113, 013515, 2013).", "With spin–orbit coupling a gap in r²SCAN+U is usually too narrow, so it needn't be nearer the real one than the gap without.", "r²SCAN+U can choose the wrong magnetic order, or give one to a crystal that really has none."], "caution": "Some of these results are doubtful; see the notes after them.", "structure": {"cell": {"a": 5.584, "b": 5.698, "c": 9.732, "beta": 124.9}, "sites": [["Na", "4e", 0.2591, 0.0375, 0.7506], ["Np", "2a", 0, 0, 0], ["Sn", "2d", 0.5, 0, 0.5], ["O", "4e", 0.1602, 0.0264, 0.2503], ["O", "4e", 0.25, 0.7057, 0.0471], ["O", "4e", 0.3433, 0.2056, 0.0461]], "relaxed_in": "r²SCAN+U (U = 1 eV on Np)", "before_relaxation": {"source": "a calculated one from the Alexandria database", "space_group": "P2_1/c", "cell": {"a": 5.667, "b": 5.77, "c": 9.87, "beta": 124.95}, "sites": [["Na", "4e", 0.2576, 0.0322, 0.7505], ["Np", "2a", 0, 0, 0], ["Sn", "2d", 0.5, 0, 0.5], ["O", "4e", 0.1634, 0.0231, 0.2491], ["O", "4e", 0.2495, 0.7091, 0.0448], ["O", "4e", 0.3366, 0.207, 0.0436]]}}, "values": {"formation_energy_eV_per_atom": -2.396, "energy_above_hull_meV_per_atom": 33, "band_gap_eV": 2.39, "gap_is_direct": false, "least_direct_gap_eV": 2.45, "density_g_per_cm3": 6.51, "volume_Å3_per_atom": 12.7, "magnetic_order": "antiferromagnetic", "kind_of_order_is_decided_in_this_method": true, "net_moment_μB_per_formula_unit": 0.0, "band_gap_with_spin_orbit_eV": 2.09, "dimensions_of_bonding": 3, "is_polar": false, "nearest_neighbours_Å": {"Np–O": 2.06, "Sn–O": 2.06, "Na–O": 2.36}, "neighbours": {"Na": "8 O at 2.36 to 2.82 Å [2 more O at 3.26 to 3.27 Å]", "Np": "6 O at 2.06 Å [NpO₆ octahedron]", "Sn": "6 O (4 at 2.06 and 2 at 2.07 Å) [SnO₆ octahedron]", "O1": "1 Sn at 2.06 Å, 1 Np at 2.06 Å and 2 Na at 2.36 and 2.55 Å", "O2": "1 Np at 2.06 Å, 1 Sn at 2.07 Å and 3 Na (1 at 2.39, 1 at 2.71 and 1 at 2.82 Å)", "O3": "1 Sn at 2.06 Å, 1 Np at 2.06 Å and 3 Na (1 at 2.39, 1 at 2.72 and 1 at 2.80 Å)"}, "shortest_distances_of_other_pairs_Å": {"Na–Sn": 3.3, "Na–Np": 3.31, "Na–Na": 3.92, "Np–Sn": 3.99}, "lowest_mixture_of_other_formulas": [{"formula": "Na2NpO4", "space_group": "Pbam", "share_of_atoms": 0.7, "formation_energy_eV_per_atom": -2.627, "structure_is_by_analogy": true}, {"formula": "SnO2", "space_group": "P4_2/mnm", "share_of_atoms": 0.3, "formation_energy_eV_per_atom": -1.968, "structure_is_from": "the Materials Project"}], "energy_above_that_mixture_meV_per_atom": 33}, "notes_on_the_results": {"notes": ["Through its 8 O, Na shares faces with 1 Np and 1 Sn, edges with 4 Na, 2 Np and 2 Sn, and corners with 6 Na, 1 Np and 1 Sn. Through its 6 O, Np shares faces with 2 Na, edges with 4 Na, and corners with 2 Na and 6 Sn. Through its 6 O, Sn shares faces with 2 Na, edges with 4 Na, and corners with 2 Na and 6 Np.", "Occupations of the f shells' natural orbitals, out of 1 for each spin, with U = 1 eV on Np: Np, majority 1.00, 0.35 × 2, 0.34, 0.15, 0.14, 0.13 and minority 0.25 × 3, 0.14 × 2, 0.13, 0.00. These 5f orbitals are found without spin–orbit coupling, which would mix them, so the real states are combinations of them.", "The electrons with a U may settle in several states, and this is the lowest that a search found in this cell.", "The band gap is indirect, from the zone-boundary point k = (0.5, 0, 0) to the zone-boundary point k = (0, 0.5, 0.5). The least direct gap lies at the zone-boundary point k = (0, 0.5, 0.5). Here k is in the reciprocal axes of the conventional cell."]}, "run_times": {"relaxation_and_ground_state": ["The learned potential PET-OMat, first guess at the structure, which DFT may not use (20 atoms): 7 s on 4 vCPUs (Intel Xeon).", "r²SCAN+U single point, 7 runs (20 atoms): from 23 s (36 k-points, light settings) to 91 s (36 k-points, spin-polarised) on 4 vCPUs (Intel Xeon), summing to 6.0 min.", "r²SCAN+U single point, 10 runs (spin-polarised): from 18 s to 65 s (both of those: 40 atoms, 16 k-points, light settings) on 16 vCPUs (Intel Xeon), summing to 6.1 min.", "r²SCAN+U search for the lowest filling of the orbitals, 2 runs (20 atoms, 12 k-points, spin-polarised, light settings): 26 s to 3.2 min each on 4 vCPUs (Intel Xeon).", "r²SCAN+U relaxation (20 atoms, 36 k-points, spin-polarised, 8 steps): 1.8 min on 16 vCPUs (Intel Xeon).", "r²SCAN+U single point with band energies, 3 runs (20 atoms, spin-polarised): from 29 s (24 k-points, bands at 12 k-points) to 3.2 min (150 k-points, bands at 152 k-points) on 16 vCPUs (Intel Xeon), summing to 5.8 min.", "r²SCAN+U+SOC single point with band energies, 2 runs (20 atoms, 24 k-points): 2.3 min (bands at 12 k-points) and 17 min (with a search for the band edges over many further k-points) on 16 vCPUs (Intel Xeon).", "Together these used 9.4 vCPU-hours."]}}